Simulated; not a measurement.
{"formula": "TiRh", "space_group": "P4/mmm", "property": "sound speeds, the Debye temperature, and rough estimates of the thermal conductivity", "method": {"name": "Christoffel's equation for sound, starting from the crystal as relaxed in MS2", "program": "VASP 6.6.1", "run_in": "MS2", "by_quantity": ["Debye temperature, longitudinal speed of sound, transverse speed of sound: MS2, from the elastic constants"], "in_general": "The elastic constants, from strained cells in the ground state's own method, give the speeds and the Debye temperature. Cahill's model gives the conductivity of a glass, and Slack's formula a rough one for the crystal, with no scattering calculated and the anharmonicity guessed from Poisson's ratio. In our test on 51 measured crystals, with r²SCAN's elastic constants, Slack's was typically off by a factor of 2.6, either way. The ground state's own program gives the stresses. Our own scripts fit the elastic constants to them, and apply the published formulas."}, "structure": {"cell": {"a": 2.925, "c": 3.417}, "sites": [["Ti", "1a", 0, 0, 0], ["Rh", "1d", 0.5, 0.5, 0.5]], "relaxed_in": "MS2", "starting_structure": "a calculated one from the Materials Project"}, "values": {"longitudinal_sound_speed_of_a_polycrystal_in_km/s": 5.85, "shear_sound_speed_of_a_polycrystal_in_km/s": 2.69, "Debye_mean_of_the_sound_speeds_in_km/s": 3.02, "highest_sound_speed_in_any_direction_in_km/s": 6.11, "lowest_sound_speed_in_any_direction_in_km/s": 2.51, "acoustic_impedance_of_a_polycrystal_in_MRayl": 50.1, "Debye_temperature_from_the_elastic_constants_in_K": 368, "least_lattice_thermal_conductivity_at_300_K_by_Cahill's_model_in_W/(m_K)": 0.91, "lattice_thermal_conductivity_at_300_K_by_Slack's_formula_in_W/(m_K)": null}, "notes_on_the_results": {"notes": ["Sound, from the elastic constants by VASP's MS2: in a polycrystal 5.85 km/s lengthwise and 2.69 in shear, from a bulk modulus of 211 GPa, a shear modulus of 61.8 GPa and a density of 8.56 g/cm³. Its acoustic impedance is 50.1 MRayl.", "The three waves' speeds in km/s are 6.11, 2.53 and 2.51 along a; 5.86, 2.53 and 2.53 along c. Over all directions they range from 2.51 to 6.11.", "Debye temperature: 368 K, from a mean speed of 3.02 km/s, which is over the single crystal's directions and weights the slowest waves most.", "Cahill's model gives 0.91 W/(m K) at 300 K for the conductivity that its lattice would have as a glass, which is roughly the least that it could have.", "In MS2 it is a metal, whose electrons carry and scatter heat, so Slack's estimate is left out."]}, "run_times": {"this_calculation": ["The learned potential PET-OMat, finite-difference Hessian to precondition DFT's relaxation, 4 runs (2 atoms): 1 s each on 4 vCPUs (AMD EPYC), summing to 4 s.", "VASP, MS2 relaxation in a fixed cell for the elastic constants, 2 runs (2 atoms, 18,816 k-points, 1 step): 7.8 to 21 min each on 32 vCPUs (AMD EPYC).", "VASP, MS2 relaxation in a fixed cell for the elastic constants, 2 runs (2 atoms, 18,816 k-points, 1 step): 8.4 to 9.4 min each on 16 vCPUs.", "Together these used 20 vCPU-hours."]}}